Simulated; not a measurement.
{"formula": "Ca3IrZn2", "space_group": "Pnma", "property": "electric field gradients and quadrupole couplings", "method": {"name": "r²SCAN", "program": "dft", "known_error": "These runs use's own PAW data, which differ from the ground state's."}, "notes": ["The gradients are for atoms at rest. Vzz is the tensor's principal value of largest size. A coupling is the size of eQVzz/h, for the isotope's tabulated quadrupole moment Q (Stone, IAEA, INDC(NDS)-0833, 2021). A site's number counts its element's sites in the structure's order.", "Spin–orbit coupling is left out, which can move the gradients at and beside Ir. In our tests it moved some heavy elements' by next to nothing, and Bi's in Bi₂Se₃ by over half."], "caution": "Some of these results are doubtful; see the notes after them.", "values": {"sites": {"Ca1": {"Vzz_1e21_V_per_m2": -2.04, "asymmetry": 0.27, "isotope": "43Ca", "quadrupole_coupling_size_MHz": 2.01, "highest_NQR_line_MHz": 0.427}, "Ca2": {"Vzz_1e21_V_per_m2": 2.31, "asymmetry": 0.25, "isotope": "43Ca", "quadrupole_coupling_size_MHz": 2.28, "highest_NQR_line_MHz": 0.485}, "Ca3": {"Vzz_1e21_V_per_m2": 2.75, "asymmetry": 0.69, "isotope": "43Ca", "quadrupole_coupling_size_MHz": 2.71, "highest_NQR_line_MHz": 0.552}, "Ir": {"Vzz_1e21_V_per_m2": 12.5, "asymmetry": 0.5, "Vzz_axis": "at 85° to its shortest bond (to Zn)", "isotope": "191Ir", "quadrupole_coupling_size_MHz": 247, "highest_NQR_line_MHz": 129}, "Zn1": {"Vzz_1e21_V_per_m2": -8.37, "asymmetry": 0.29, "isotope": "67Zn", "quadrupole_coupling_size_MHz": 24.7, "highest_NQR_line_MHz": 7.29}, "Zn2": {"Vzz_1e21_V_per_m2": 7.32, "asymmetry": 0.92, "isotope": "67Zn", "quadrupole_coupling_size_MHz": 21.6, "highest_NQR_line_MHz": 5.79}}}, "structure": {"cell": {"a": 11.981, "b": 4.232, "c": 12.074}, "sites": [["Ca", "4c", 0.055, 0.25, 0.1264], ["Ca", "4c", 0.2236, 0.25, 0.7902], ["Ca", "4c", 0.3878, 0.25, 0.0471], ["Ir", "4c", 0.1243, 0.25, 0.3677], ["Zn", "4c", 0.2972, 0.25, 0.4844], ["Zn", "4c", 0.4754, 0.25, 0.8121]], "relaxed_in": "r²SCAN", "starting_structure": "a calculated one from the Alexandria database"}, "ground_state": {"method": "r²SCAN", "program": "dft", "energy_above_hull_meV_per_atom": 0, "magnetic_order": "none"}, "notes_on_the_results": {"notes": ["By Löwdin's projections in the DFT code, Ir's d orbitals hold 8.51 electrons, and dxy + dx²−y² − (dxz + dyz)/2 − dz² is −0.05, with z along the axis of Vzz. These counts move charge from anions to cations, so they compare only between sites with like neighbours, and to about 0.03 electron. A positive imbalance makes Vzz more positive, but uneven p orbitals, which aren't counted, often outweigh it.", "The gradient at Ir is less sure than the known error says.", "At Ca1, Ca2, Ca3, Zn1 and Zn2, a coarser mesh of k-points may change the gradient by up to a quarter, or by 0.04 × 10²¹ V/m² where it is small.", "Where the asymmetry is near 1, Vzz's sign and axis say little."]}, "run_times": {"this_property": ["r²SCAN single point with electric field gradients (24 atoms, 320 k-points): 3.8 min on 4 vCPUs (Intel Xeon).", "r²SCAN single point with electric field gradients on a coarser k-mesh as a check (24 atoms, 144 k-points): 1.9 min on 4 vCPUs (Intel Xeon).", "r²SCAN single point (24 atoms, 144 k-points): 31 s on 16 vCPUs (AMD EPYC).", "Together these used 31 vCPU-minutes."]}}